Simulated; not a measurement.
{"formula": "KNa2PuI6", "space_group": "R3", "property": "refractive index and optical absorption", "method": {"name": "r²SCAN+rVV10 by independent particles, moved to HSE06's gap, without excitons, local fields, phonons or spin–orbit coupling", "program": "dft", "known_error": "We have no test on magnets, and in our tests on 54 other crystals with direct gaps over 1.2 eV, it missed the refractive index measured below the gap by 3% on average."}, "notes": ["Spin–orbit coupling, which is left out, splits a partly filled f shell, and may change the gap and this spectrum markedly.", "The onsets share the error of HSE06's gap. We have no test on such magnets, and in our tests on four magnetic dioxides of actinides HSE06 missed the measured gap by 0.3 eV on average.", "Coordinates of k are in the reciprocal axes of the conventional cell.", "The remaining notes are on the crystal's structure and ground state.", "A partly filled 5f shell has several states in r²SCAN, and a calculation can end in one that is up to 0.1 eV per atom above the lowest, with another gap and another ranking of the magnetic orders.", "r²SCAN puts the filled 5f levels of plutonium too high and the empty ones too low, so the real gap may be much wider than r²SCAN's, as it was by 1.5 to 2 eV in our tests of three dioxides.", "With spin–orbit coupling a gap in r²SCAN+rVV10 is usually too narrow, so it needn't be nearer the real one than the gap without.", "r²SCAN+rVV10 can choose the wrong magnetic order, or give one to a crystal that really has none."], "caution": "Some of these results are doubtful; see the notes after them.", "structure": {"cell": {"a": 8.014, "c": 22.183}, "sites": [["K", "3a", 0, 0, 0], ["Na", "3a", 0, 0, 0.1873], ["Na", "3a", 0, 0, 0.6992], ["Pu", "3a", 0, 0, 0.5131], ["I", "9b", 0.0087, 0.3356, 0.1047], ["I", "9b", 0.0543, 0.7085, 0.2676]], "relaxed_in": "r²SCAN+rVV10", "starting_structure": "a calculated one from the Alexandria database"}, "values": {"refractive_index_at_long_wavelengths": 1.81, "electronic_permittivity": 3.27, "refractive_index_at_589_nm": 1.85, "birefringence_at_long_wavelengths": 0.008, "birefringence_at_589_nm": 0.009, "abbe_number": 27, "onset_of_direct_absorption_at_1_per_μm_eV": 3.76, "onset_above_band_gap_eV": 0.88, "onset_of_direct_absorption_at_10_per_μm_eV": 5.26, "direct_absorption_at_589_nm_per_μm": 0, "efficiency_of_an_ideal_solar_cell_0.5_μm_thick_by_direct_absorption_percent": 1.0}, "ground_state": {"method": "r²SCAN+rVV10", "program": "dft", "energy_above_hull_meV_per_atom": 36, "magnetic_order": "ferromagnetic", "kind_of_order_is_decided_in_this_method": false}, "notes_on_the_results": {"notes": ["Every transition is moved up by 1.88 eV, which makes the least direct gap 2.93 eV, as in HSE06. The band gap in HSE06 is 2.88 eV, and without phonons nothing is absorbed between the two.", "The transition across r²SCAN+rVV10's least direct gap, at the zone-boundary point k = (0, 0.5, 1), is forbidden or nearly so: its Kane energy 2|p|²/m is under 0.01 eV. No transition at that point up to 3.0 eV higher has a mean Kane energy of 1 eV.", "Direct absorption that is under 1 per μm, but can still matter in a thick piece, begins at the least direct gap of 2.93 eV.", "Some polarisation reaches 1 per μm at 3.19 eV, but from 3.26 to 3.73 eV none does, and only at 3.97 eV do they all. By axis, it is first reached at 3.94 eV across c and 3.20 eV along c. In between, the strongest absorption falls back to 0.01 per μm, at 3.63 eV.", "Up to 10 eV, the mean ε₂, smoothed by 0.1 eV, has peaks of 0.50 at 4.1 eV, 1.4 at 5.4 eV, 4.1 at 7.3 eV and 6.4 at 9.0 eV.", "Sunlight (AM1.5G) offers 2.5 mA/cm² above the band gap of 2.88 eV, of which a film 500 nm thick on a mirror, with no reflection at its front, absorbs 0.4 by direct transitions. With only the radiative loss of a perfect absorber with that gap, a film's efficiency would be 1.0%. That is as uncertain as the absorption near the edge.", "The shift exceeds the gap that it corrects, so the strength of the absorption near the edge is uncertain. Where that absorption is strong, the index is uncertain too, even at long wavelengths. In a magnet one shift for all transitions is crude, and those within an ion's own shell, which colour many such crystals, are missing. Its magnetic order, with its orbitals, has less symmetry than the given structure, and so adds to any difference between polarisations. Domains, or warmth, would average that part out. With Pu, spin–orbit coupling could lower the edge by anything from almost nothing to about 1.2 eV, and no value from this spectrum is corrected for that. If p, d or f levels of Pu and I form a band edge, spin–orbit coupling mixes them, which can brighten a weak or forbidden transition, though not one that parity forbids, and can shrink the spread between polarisations. r²SCAN+rVV10 misplaces the f levels of Pu, so the transitions from or to them are unreliable.", "The order of its spins splits polarisations that the given structure makes alike, so the spread of the onsets is unsure, and the birefringence may owe something to that order.", "A weaker band lies below the main absorption, and the onset at 1 per μm may be either's.", "The remaining notes are on the crystal's structure and ground state.", "The ground state's moments on plutonium are the spins alone, without the orbital moments that spin–orbit coupling brings. The real moments on plutonium, and their order, may be quite different, or they may vanish.", "The magnetic order is undecided, since the lowest states are too close to rank with confidence.", "A distortion to a lower symmetry shifts atoms by up to 0.03 Å, which is averaged out in the structure that is given."]}, "run_times": {"this_property": ["HSE06 single point with band energies, 2 runs (10 atoms, 3×3×3 k-mesh, bands at 8 k-points, spin-polarised): 17 to 28 min each on 16 vCPUs (Intel Xeon).", "PBEsol+U single point, 2 runs (10 atoms, 8 k-points, spin-polarised): 16 s to 2.3 min each on 4 vCPUs (Intel Xeon).", "PBEsol+U search for the lowest filling of the orbitals (10 atoms, 8 k-points, spin-polarised, light settings): 2.7 min on 4 vCPUs (Intel Xeon).", "r²SCAN+rVV10 single point with independent-particle optics, with its SCF unconverged, 2 runs (10 atoms, 120 k-points, spin-polarised): 8.6 min (81 empty bands) and 11 min (1 k-point for the optics, 31 empty bands) on 16 vCPUs (Intel Xeon).", "r²SCAN+rVV10 single point with independent-particle optics, 2 runs (10 atoms, 120 k-points, spin-polarised): 17 min (1 k-point for the optics, 31 empty bands) and 36 min (81 empty bands, k·p interpolation between the k-points) on 16 vCPUs (Intel Xeon).", "Together these used 32 vCPU-hours."]}}